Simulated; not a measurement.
{"formula": "BN", "space_group": "P6_3/mmc", "property": "point defect", "of": {"defect": "N on B's site"}, "method": {"name": "r²SCAN+rVV10 supercell at one k-point, searched from several starting structures in PBEsol, relaxed in VASP, given its energies by single points in our DFT code, corrected for its size, and set against HSE06's band edges, with VASP's changes of energy in a larger supercell of 200 atoms", "program": "VASP 6.6.1 for the supercells' structures, with our DFT code for their energies, our DFT code for the band edges and the permittivity, and pydefect 0.10.1 for the correction", "known_error": "This sort of defect wasn't checked systematically, but donors' levels deeper than 0.1 eV were 0.4 eV from measured ones on average, and anion vacancies' 0.6 eV; formation energies were 0.5 eV off for Schottky and Frenkel pairs, nearly all in halides, and a like calculation of neutral oxygen vacancies was 0.8 eV off; those tests had no larger supercell. All those tests but the oxygen vacancies' had VASP's energies for the supercells, and not our DFT code's. The cells weren't relaxed again in our DFT code, which would usually change the energies only slightly. A capture's relaxation and emission peak are more sensitive to that."}, "notes": ["Charges from +2 to 0 were calculated, in a supercell of 96 atoms whose images lie 9.9 Å apart. There, at one mean-value k-point, away from Γ, VASP relaxed seven defect structures with PBEsol, and then, with r²SCAN+rVV10, the best at each charge that the defect held. A relaxation stops, often at its first step in the second functional, once it is predicted to gain under 4 meV more in the first or 8 meV in the second, and that gain is counted. One that runs out of steps may have up to 50 meV left. The size correction (after Kumagai and Oba) uses a static permittivity of 3.2 to 6.3 by axis.", "N₂ is taken as no richer than at 1000 K and 1 bar, and all else is at 0 K.", "The remaining notes are on the crystal's structure and ground state.", "The gap in r²SCAN+rVV10 is typically 20 to 30% too narrow, by our tests."], "caution": "Some of these results are doubtful; see the notes after them.", "values": {"host_band_gap_eV": 5.52, "stable_charges": [2, 1, 0], "further_charges_may_be_stable": true, "transition_levels": [{"charges": "+2/+1", "above_valence_band_eV": 0.25, "below_conduction_band_eV": 5.27}, {"charges": "+1/0", "above_valence_band_eV": 1.89, "below_conduction_band_eV": 3.63}], "formation_energy_with_fermi_level_at_valence_band_top_eV": {"+2": 3.93, "+1": 4.18, "0": 6.07}, "formation_energy_with_fermi_level_in_mid_gap_eV": 6.07, "growth_for_these_energies": {"favours_the_defect": "most", "chemical_potentials_from_elements_at_0_K_eV": {"N": -1.03, "B": -1.79}, "in_equilibrium_with": ["N₂ gas at 1000 K and 1 bar"]}, "opposite_growth": {"chemical_potentials_from_elements_at_0_K_eV": {"N": -2.82, "B": 0.0}, "in_equilibrium_with": ["elemental B"], "adds_to_formation_energy_eV": 3.58}, "unpaired_electrons": {"+2": 0, "+1": 1, "0": 0}, "capture_of_a_carrier": {"charge_before": 1, "captures": "electron", "zero_phonon_line_eV": 3.63, "relaxation_energy_eV": 0.93, "mean_phonon_energy_meV": 85, "huang_rhys_factor": 11.0, "classical_barrier_to_nonradiative_capture_eV": 1.96, "emission_peak_if_radiative_eV": 2.7, "emission_width_at_300_K_eV": 0.69}}, "structure": {"cell": {"a": 2.501, "c": 6.526}, "sites": [["B", "2c", "1/3", "2/3", 0.25], ["N", "2d", "1/3", "2/3", 0.75]], "relaxed_in": "r²SCAN+rVV10", "starting_structure": "a measured one from the Crystallography Open Database"}, "ground_state": {"method": "r²SCAN+rVV10", "program": "our DFT code", "energy_above_hull_meV_per_atom": 0, "magnetic_order": "none"}, "notes_on_the_results": {"notes": ["Aligned by the mean electrostatic potential, HSE06's valence-band top lies 0.54 eV below r²SCAN+rVV10's, and its conduction-band bottom 0.23 eV above r²SCAN+rVV10's, whose gap is 4.76 eV with the supercell's settings. Unless it is said below, a deep level stays put while those edges move, so its depth changes by that edge's shift.", "The formation energies and levels are from single points in our DFT code with r²SCAN+rVV10, at the same k-point, on the structures that VASP relaxed: the perfect cell's and the defect's at charges of +2, +1 and 0. The elements' energies are our DFT code's too, as the chemical potentials are. The structures, the spins, the orbitals that decide which states count, the changes in the larger supercell and the relaxation that follows a capture are VASP's. So are r²SCAN's own gap and band edges above.", "With r²SCAN+rVV10, VASP also relaxed the states that are stable or nearly so in a larger supercell, of 200 atoms whose images lie 12.5 Å apart, and corrected them likewise. That changed their energies by +0.20 eV at +2, +0.07 eV at +1 and −0.01 eV at 0. The results include those changes, while the structures, the relaxation that follows a capture and any other state's energy are the first cell's. Counting from the valence-band top, the first cell alone gave (+2/+1) at 0.38 eV; (+1/0) at 1.97 eV. A still larger cell might move (+2/+1) by up to as much again, either way.", "At a charge of +2, it has 3 N at 1.35 Å, where B had 3 N at 1.44 Å. At a charge of +1, with one unpaired electron and 55% of the atoms' spin on one N, it has 3 N at 1.39 Å, where B had 3 N at 1.44 Å. At a charge of 0, it has 3 N at 1.47 Å, where B had 3 N at 1.44 Å, and lies 0.4 Å off the site.", "At a charge of +1 the defect can capture an electron from the conduction-band bottom, which frees 3.63 eV. The atoms then move, by 1.9 amu^½ Å in mass-weighted distance, and give 0.93 eV to phonons, so the emission peaks at 2.70 eV. Of that relaxation, 0.13 eV is the correction for the cell's size, mostly for the ions' polarisation beyond it. The motion and its forces are only those within the cell. By the forces that set off that motion, the phonons' mean energy is 85 meV, and so the Huang–Rhys factor is 11. That makes the band 0.66 eV wide at half its height in the cold, and 0.69 eV at 300 K. The two states' parabolas cross 2.0 eV up, which is the classical barrier to capture without light. Any error in HSE06's gap passes into these energies. Stiff modes rule the phonons' mean energy, so the Huang–Rhys factor is a lower bound. In our tests in GaN, this method's emission peaks were 0.15 to 0.9 eV too low.", "No run was made at a negative charge, since the search stops where PBEsol shows no level of the defect's own for more electrons, so such a state isn't ruled out. That near the valence-band top, and at so high a charge, (+2/+1) may not lie in the gap at all, given the error of the correction for the cell's size.", "The size correction reaches 1.6 eV in the first supercell, so the energy at a charge of +2 is less sure. The level (+2/+1) lies inside r²SCAN's own valence band, and would leave the gap if it moved with that edge to HSE06's. Only the nearest neighbours are listed, so longer bonds may be left out. HSE06 often makes so wide a gap too narrow, by a few tenths of an eV or, in the widest, by over 2 eV, so levels may lie further from one edge or both than is given, and one just inside the true gap may be missed. The edges' error also passes into the formation energies of charged states, and of those with a shallow or localised carrier."]}, "run_times": {"this_property": ["Our DFT code, r²SCAN single point, 2 runs (4 atoms): 3 s (324 k-points) and 7 s (1,350 k-points) on 4 vCPUs.", "Our DFT code, r²SCAN single point with band energies, 4 runs (4 atoms): from 2 s (720 k-points, bands at 4 k-points) to 4 s (324 k-points, bands at 140 k-points) on 4 vCPUs, summing to 12 s.", "Our DFT code, HSE06 single point with band energies (4 atoms, 192 k-points, bands at 6 k-points): 12 s on 16 vCPUs (AMD EPYC).", "Our DFT code, r²SCAN DFPT Γ-point phonons, permittivity and Born charges with their ground state (4 atoms, 324 k-points, 324-point k-mesh for the density and further k-points of its own for the field's response): 8 s on 4 vCPUs (Intel Xeon 6975P-C).", "pydefect, finite-size charge corrections, 9 runs: 2 to 3 s each on 4 vCPUs, summing to 20 s.", "Our DFT code, r²SCAN+rVV10 single point, 4 runs (96 atoms, 1 k-point): from 20 s to 31 s (spin-polarised, charged cell) on 4 vCPUs (Intel Xeon), summing to 95 s.", "Our DFT code, r²SCAN+rVV10 single point with band energies (4 atoms, 720 k-points, bands at 4 k-points): 6 s on 4 vCPUs (Intel Xeon).", "Its runs, timed or not, include those on the perfect crystal, and any on an element, but not those behind its hull of competing phases."]}}